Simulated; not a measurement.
{"property": "core-level binding energies and their shifts (XPS)", "surface": "α-cristobalite SiO₂(101) with 4.9 single silanols per nm²", "species": "ZrI4 (zirconium tetraiodide), adsorbed whole. Its Zr is bonded to 1 O of the surface. It accepts 2 hydrogen bonds.", "structure_from": "r²SCAN+rVV10 in our DFT code relaxed it, after a search with a learned potential. It's the lowest structure found in which the adsorbate stays whole, and its reactions, which may lead lower, weren't searched for. In that functional it lies at -1.04 eV from the clean slab and the free adsorbate.", "series": ["Core levels after adsorption of compounds of Zr on α-cristobalite SiO₂(101) with 4.9 single silanols per nm², changing the ligands", "Core levels after adsorption of the compounds MI4 on α-cristobalite SiO₂(101) with 4.9 single silanols per nm², changing the central atom M", "Core levels after adsorption of ZrI4 on the metals, nitrides and oxides that meet in selective deposition, changing the surface"], "slab": "The slab was cut from the bulk crystal, with two sheets of tetrahedra. Its lowest layers are held at the bulk's places, and their cut bonds are capped with H. Its top was annealed with the learned potential PET-MAD-S 1.6, and r²SCAN+rVV10 then chose among several forms. Here its cell has 64 O, 32 Si, 16 H, Zr and 4 I in all, on 1.63 nm², which makes 0.61 of the added species per nm².", "definition": "A binding energy is the energy that takes one electron out of that atom's core shell, with the other electrons relaxed and the nuclei held, as in the main line of an X-ray photoelectron spectrum (XPS). It counts from the clean face's vacuum level, with the substrate's own lines held where they are on the clean face, as spectra are aligned in practice. A measured spectrum counts from the sample's Fermi level, and so lies several eV lower, so it's the distances between the lines here, the substrate's included, that compare with one. A shift is this line less the other, so that a positive one is a higher binding energy. Its initial-state part is the change in the depth of the shell's Kohn–Sham level without a hole, and its final-state part is the rest, which is negative where the hole is better screened. Satellites, multiplets and vibrations are left out.", "method": "Plane-wave PAW DFT in VASP 6.6.1, in r²SCAN, HSE06 and PBEsol, all on that one structure, with a cutoff of 450 eV, real-space projectors, Gaussian smearing of 0.05 eV, the Γ point, and the Coulomb kernel cut off across the vacuum. The PAW files are O, Si_GW, H, Zr_sv and I. Each energy is the difference of two self-consistent total energies, with and without the hole (ΔSCF). The hole is spherical and has no spin, and the rest of the core is frozen. The runs have no spin. The electron leaves the slab. Our own classical correction turns the thin slab, with a hole in every cell, into a thick solid with one hole. It treats the hole as a charge in a layered dielectric (after Komsa and Pasquarello, Phys. Rev. Lett. 110, 095505, 2013), whose permittivity is the slab's own answer to a field in r²SCAN. With a hole the bands' fillings are held, with few or no empty bands, so VASP's warnings of too few bands and of their order are expected. The energy is minimised until a step gains under 3 meV, or for at most 16 steps (twice, if those still gain over 30), in PBEsol from the ground state's orbitals, and then in each other functional from the last one's. That aims at the state which grows out of the ground state, though where the hole pulls an empty level down, electrons can drift into it. Charges are Bader's, from critic2, and count the hole's own. They're only a rough guide to a shift, since a hole makes its atom's basin swell, and the border between two atoms of one element moves easily. So a species' gain of Bader electrons overstates what the hole draws from the slab, most of all where its atom is bonded to the surface. A bond here is a distance within about 0.4 Å of the sum of two covalent radii.", "scale": "The calculation gives only differences, so each functional is made to match one measured line of each element, which no shift depends on: Zr 3d5/2 at 178.8 eV from the Fermi level in zirconium (as given by the X-Ray Data Booklet), with HSE06 made to match r²SCAN on ZrCl4 gas instead; I 3d5/2 at 627.56 eV in HI gas (as given by Beach, 1985); O 1s at 539.9 eV in H2O gas (as given by Ozaki et al., 2016); Si 2p3/2 at 107.1 eV in SiH4 gas (our estimate from the 107.3 eV that Ozaki et al., 2016 give for Si 2p, which we take for the doublet's centre). ", "known_errors": "Our lab check was on OH, water and small molecules on oxides, half of them on TiO₂. r²SCAN missed 14 measured shifts between two lines of one element in one sample by 0.30 eV on average, or 11% of their mean size (HSE06 by 0.31 eV and PBEsol by 0.29 eV), and by 1.1 at most, and had the right sign in 14 of the 14 of 0.2 eV or more. It missed 4 distances between lines of unlike elements by 0.34 eV on average, or 0.16% (HSE06 by 0.26 eV and PBEsol by 0.53 eV), and by 0.5 at most. That met our own marks. It had no case like this one, with such a species on this sort of substrate, so these values' errors may be larger. A transition metal's own line in a compound is less sure: r²SCAN missed 6 measured shifts of Ti, Cr, Fe and Co between gases by 0.45 eV on average, or 18% (HSE06 by 0.30 eV). The scale of Zr is set in a metallic crystal, and carries over to other materials less well. On such scales r²SCAN's binding energies of gases were off from measurements by -0.1 to +0.1 eV for Sn, -1.2 to -0.3 eV for Ti, -1.1 to -0.3 eV for Cr, +0.3 to +0.4 eV for Fe and +0.2 to +0.9 eV for Co (at most 0.3%), and no other element was tested. A distance between such a line and another element's has that error too, and shifts between like compounds should be surer. On the molecules by which we chose the PAW files, r²SCAN's shifts differed on average from those of all-electron PySCF, whose whole core relaxes, by 0.05 eV for Zr (2%; 4 molecules; 0.05 eV in the final-state part alone), 0.05 eV for I (1%; 3 molecules; 0.32 eV in the final-state part alone), 0.03 eV for O (2%; 8 molecules; 0.05 eV in the final-state part alone) and 0.18 eV for Si (7%; 6 molecules; 0.11 eV in the final-state part alone). In tests on a few insulators and semiconductors, a line moved by 0.03 eV on average and 0.16 at most with the holes twice as far apart, at the same coverage (21 holes, in PBEsol); by 0.03 eV on average and 0.10 at most with a thicker slab (9 holes, in PBEsol); by 0.01 eV on average and 0.08 at most with a finer k-mesh (15 holes, in PBEsol); by 0.03 eV on average and 0.13 at most with a cutoff of 600 eV and exact projectors (9 holes, in r²SCAN). Between our thin slabs of one compound, the distance of the substrate's own lines from each other varies by up to about 0.4 eV (0.7 in SrTiO₃). No shift of a surface species from a free molecule was checked against measurements, and such a one also has the error of the face's vacuum level. The lines are for this coverage, and include the field of the species in the other cells. In three PBEsol tests outside metals, a quarter of the coverage moved a line by 0.14 to 0.37 eV, or 14 to 27% of the species' change to the vacuum level. A line also depends on its structure: bonds 0.02 Å shorter moved one molecule's Hf 4f by 0.22 eV.", "substrate": {"about": "Its own lines are of a hole on one atom near the clean slab's middle, which is only 4 Å under its outermost atoms, moved by their initial-state shifts to the mean of that element's atoms there.", "binding_energy_eV": {"Si 2p3/2": {"r²SCAN": 108.64, "HSE06": 108.69, "PBEsol": 108.4}, "O 1s": {"r²SCAN": 537.97, "HSE06": 537.95, "PBEsol": 537.94}}, "electronic_permittivity_in_the_slab's_middle_in_r²SCAN": 2.2, "change_of_the_vacuum_level_from_the_clean_face's_in_r²SCAN_eV": 0.38}, "lines": [{"line": "Zr 3d5/2", "atom": "Zr1", "which_is": "Zr in ZrI4, bonded to 4 I, and to O of the surface", "atoms_like_it_with_itself": 1, "bond_lengths_ang": {"I": [2.71, 2.71, 2.74, 2.77], "surface O": [2.35]}, "height_over_the_clean_face's_outermost_heavy_atom_ang": 2.3, "binding_energy_eV": {"r²SCAN": 187.44, "HSE06": 187.45, "PBEsol": 187.05}, "shifts": [{"from": "free ZrI4's Zr bonded to 4 I", "eV": {"r²SCAN": -0.64, "HSE06": -0.63, "PBEsol": -0.67}, "initial-state_part_in_r²SCAN_eV": -0.07, "final-state_part_in_r²SCAN_eV": -0.57}], "in_r²SCAN": {"bader_charge_without_and_with_the_hole_e": [2.03, 1.77], "species'_gain_of_bader_electrons_with_the_hole": 0.1, "correction_for_the_hole's_images_already_included_eV": 2.32}}, {"line": "I 3d5/2", "atom": "I2", "which_is": "I in ZrI4, bonded to Zr", "atoms_like_it_with_itself": 4, "bond_lengths_ang": {"Zr": [2.71]}, "height_over_the_clean_face's_outermost_heavy_atom_ang": 1.9, "binding_energy_eV": {"r²SCAN": 625.12, "HSE06": 625.15, "PBEsol": 625.13}, "shifts": [{"from": "free ZrI4's I bonded to Zr", "eV": {"r²SCAN": -1.09, "HSE06": -1.11, "PBEsol": -1.1}, "initial-state_part_in_r²SCAN_eV": -0.48, "final-state_part_in_r²SCAN_eV": -0.61}], "in_r²SCAN": {"bader_charge_without_and_with_the_hole_e": [-0.47, 0.14], "species'_gain_of_bader_electrons_with_the_hole": 0.07, "range_of_the_like_atoms'_initial-state_shifts_from_this_one_eV": [-0.16, 0.16], "correction_for_the_hole's_images_already_included_eV": 2.28}}, {"line": "O 1s", "atom": "O3", "which_is": "surface O bonded to H and Si, and to Zr of the species", "atoms_like_it_with_itself": 1, "bond_lengths_ang": {"H": [0.98], "Si": [1.67], "species Zr": [2.35]}, "height_over_the_clean_face's_outermost_heavy_atom_ang": 0.0, "binding_energy_eV": {"r²SCAN": 539.0, "HSE06": 539.02, "PBEsol": 538.88}, "shifts": [{"from": "the substrate's own line", "eV": {"r²SCAN": 1.02, "HSE06": 1.07, "PBEsol": 0.93}, "initial-state_part_in_r²SCAN_eV": 1.23, "final-state_part_in_r²SCAN_eV": -0.21}], "in_r²SCAN": {"bader_charge_without_and_with_the_hole_e": [-1.51, null], "correction_for_the_hole's_images_already_included_eV": 2.18}}], "agreement_of_the_functionals": {"shifts_whose_sign_they_agree_on": 3, "shifts_whose_sign_they_disagree_on": 0, "their_mean_span": "0.07 eV, or 7% of the shifts' mean size"}, "clean_face's_top_atoms'_binding_energies_in_r²SCAN_eV": ["O bonded to H and Si, 0.3 Å deep: 538.52", "O bonded to 2 Si, 1.3 Å deep: 538.13", "O bonded to 2 Si, 1.9 Å deep: 538.04", "O bonded to 2 Si, 2.9 Å deep: 537.98"], "structure": {"about": "In Å, with z along the outward normal. The atoms with lines are numbered, and the rest of the species and the slab's nearest atoms follow.", "cell_ang": [[12.857, 0.0, 0.0], [-2.052, 12.692, 0.0], [0.0, 0.0, 24.0]], "atoms": ["Zr1 0.00 0.00 0.00", "I2 2.62 -0.56 -0.43", "O3 -0.27 -0.58 -2.26", "I -1.83 -2.08 0.22", "I -0.79 2.50 -0.81", "I 0.13 0.51 2.66", "H -0.41 -1.54 -2.33", "Si -0.11 0.19 -3.73", "O 0.06 -0.98 -4.82", "O 1.16 1.17 -3.63", "O -1.45 1.01 -4.04", "H -3.53 -1.26 -1.84", "H -3.56 2.25 -1.75", "O -0.04 -3.79 -2.67", "H 0.83 -3.84 -2.25", "O 2.25 -2.15 -4.05", "O -3.84 -0.74 -2.60"]}, "run_times": ["the ground state of a slab in VASP, in PBEsol and then r²SCAN and then HSE06, with its answer to a field (117 atoms): 1,688 s on 16 vCPUs (AMD EPYC).", "a core hole of a slab in VASP, in PBEsol and then r²SCAN and then HSE06, 3 runs (117 atoms): 697 to 942 s each on 16 vCPUs (AMD EPYC, Intel Xeon)."]}